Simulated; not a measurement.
{"formula": "Tl2LaCu3F12", "space_group": "P-1", "property": "electric field gradients and quadrupole couplings", "method": {"name": "r²SCAN+U (U = 3 eV on Cu)", "program": "dft", "known_error": "In our tests on 74 crystals, none a known magnet or with a U, 83 quadrupole couplings lay typically 10% from the measured ones, but small ones can be far off, and in four salts with nearly degenerate d orbitals Fe's Mössbauer splittings were mostly 1.6 to 3 times too large."}, "notes": ["The gradients are for atoms at rest. Vzz is the tensor's principal value of largest size. A coupling is the size of eQVzz/h, for the isotope's tabulated quadrupole moment Q (Stone, IAEA, INDC(NDS)-0833, 2021). A site's number counts its element's sites in the structure's order.", "Spin–orbit coupling is left out, which can move the gradients at and beside Tl. In our tests it moved some heavy elements' by next to nothing, and Bi's in Bi₂Se₃ by over half.", "We haven't compared a gradient at Tl with measurement, so the known error doesn't cover it.", "The gradients are those of the magnetic state, whose order, uneven filling of the orbitals or slight distortion can give a site a gradient or an asymmetry that the structure's symmetry forbids. Where it makes a site's atoms differ, the largest is given. An NQR line leaves out the hyperfine field of that order, which would split it.", "The remaining notes are on the crystal's structure and ground state.", "The crystal's structure is within 0.1 Å of space group C2/m.", "In our tests on five chlorides and bromides, the gap in r²SCAN with a U was up to 1.5 eV too narrow. We have tested no fluoride, whose gap may be several eV too narrow.", "r²SCAN+U can choose the wrong magnetic order, or give one to a crystal that really has none.", "Where Cu is beyond divalent, the gap and the moments can be false: r²SCAN with a U gave both to LaCuO₃, whose films are paramagnetic metals (Wang et al., arXiv:2504.07369, 2025).", "With a U, an order of the d orbitals can distort a crystal far more than it really does."], "caution": "Some of these results are doubtful; see the notes after them.", "structure": {"cell": {"a": 6.765, "b": 6.906, "c": 6.917, "alpha": 65.17, "beta": 69.07, "gamma": 68.99}, "sites": [["Tl", "2i", 0.4022, 0.382, 0.3836], ["La", "1a", 0, 0, 0], ["Cu", "1b", 0, 0, 0.5], ["Cu", "1c", 0, 0.5, 0], ["Cu", "1d", 0.5, 0, 0], ["F", "2i", 0.0836, 0.7493, 0.7493], ["F", "2i", 0.1243, 0.1436, 0.59], ["F", "2i", 0.1268, 0.5894, 0.1419], ["F", "2i", 0.2755, 0.2451, 0.8968], ["F", "2i", 0.2778, 0.8924, 0.2418], ["F", "2i", 0.4202, 0.8654, 0.8593]], "relaxed_in": "r²SCAN+U (U = 3 eV on Cu)", "starting_structure": "a calculated one from the Alexandria database"}, "values": {"sites": {"Tl": {"Vzz_1e21_V_per_m2": -7.3, "asymmetry": 0.03}, "La": {"Vzz_1e21_V_per_m2": 8.72, "asymmetry": 0.95, "isotope": "139La", "quadrupole_coupling_size_MHz": 43.4, "highest_NQR_line_MHz": 8.39}, "Cu1": {"Vzz_1e21_V_per_m2": -22.0, "asymmetry": 0.47, "Vzz_axis": "at 88° to its shortest bond (to F)", "isotope": "63Cu", "quadrupole_coupling_size_MHz": 117, "highest_NQR_line_MHz": 60.7}, "Cu2": {"Vzz_1e21_V_per_m2": -21.7, "asymmetry": 0.47, "Vzz_axis": "at 88° to its shortest bond (to F)", "isotope": "63Cu", "quadrupole_coupling_size_MHz": 115, "highest_NQR_line_MHz": 59.7}, "Cu3": {"Vzz_1e21_V_per_m2": 1.15, "asymmetry": 0.68, "Vzz_axis": "towards a neighbouring F", "isotope": "63Cu", "quadrupole_coupling_size_MHz": 6.13, "highest_NQR_line_MHz": 3.29}, "F1": {"Vzz_1e21_V_per_m2": 10.4, "asymmetry": 0.12}, "F2": {"Vzz_1e21_V_per_m2": 8.1, "asymmetry": 0.73}, "F3": {"Vzz_1e21_V_per_m2": 8.11, "asymmetry": 0.73}, "F4": {"Vzz_1e21_V_per_m2": 11.5, "asymmetry": 0.21}, "F5": {"Vzz_1e21_V_per_m2": 11.0, "asymmetry": 0.21}, "F6": {"Vzz_1e21_V_per_m2": 11.6, "asymmetry": 0.49}}}, "ground_state": {"method": "r²SCAN+U", "program": "dft", "energy_above_hull_meV_per_atom": 78, "magnetic_order": "ferrimagnetic", "kind_of_order_is_decided_in_this_method": false}, "notes_on_the_results": {"notes": ["By Löwdin's projections, Cu1's d orbitals hold 9.16 electrons, and dxy + dx²−y² − (dxz + dyz)/2 − dz² is −0.74, with z along the axis of Vzz; Cu2's d orbitals hold 9.14 electrons, and dxy + dx²−y² − (dxz + dyz)/2 − dz² is −0.71, with z along the axis of Vzz; Cu3's d orbitals hold 8.83 electrons, and dxy + dx²−y² − (dxz + dyz)/2 − dz² is +0.04, with z along the axis of Vzz. These counts move charge from anions to cations, so they compare only between sites with like neighbours, and to about 0.03 electron. A positive imbalance makes Vzz more positive, but uneven p orbitals, which aren't counted, often outweigh it.", "Where the asymmetry is near 1, Vzz's sign and axis say little.", "The remaining notes are on the crystal's structure and ground state.", "The crystal's relaxation began in space group R-3m with 18 atoms in the primitive cell, and didn't keep that symmetry.", "The magnetic order is undecided, since the lowest states are too close to rank with confidence.", "The gap depends on the order: in r²SCAN+U and on the same k-points, another state, with opposed spins and no net moment, has a gap that is 0.05 eV wider.", "The electrons with a U may settle in several states, and this is the lowest that a search found in this cell."]}, "run_times": {"this_property": ["r²SCAN+U single point with electric field gradients (18 atoms, 150 k-points, spin-polarised): 88 s on 16 vCPUs (Intel Xeon).", "r²SCAN+U single point (18 atoms, 150 k-points, spin-polarised): 86 s on 16 vCPUs (Intel Xeon).", "Together these used 46 vCPU-minutes."]}}